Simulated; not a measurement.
{"formula": "RbBH4", "space_group": "F-43m", "property": "the elastic constants, and the bulk, shear and Young's moduli", "method": {"name": "small strains, starting from the crystal as relaxed in vdW-DF3-opt2", "program": "VASP 6.6.1", "run_in": "vdW-DF3-opt2", "as_run": ["VASP strained the relaxed crystal, in vdW-DF3-opt2."], "in_general": "The cell is strained slightly along each independent direction, its atoms are relaxed, and the elastic constants are read from the stresses, in the ground state's own method and magnetic order. The moduli are Hill's means for a dense polycrystal at 0 K. They say how a perfect crystal gives at first, and nothing of when it yields or breaks. Our DFT code, VASP or ABINIT gives the forces and stresses, and our own scripts fit the constants to them. Outside our DFT code they also relax the atoms, and they correct VASP's stress for its cutoff.", "caveats": ["At room temperature it is cubic, with its BH₄ ions oriented at random. This is an ordered cubic model, in which they all have the same orientation."]}, "notes": ["VASP strained the relaxed crystal, in vdW-DF3-opt2."], "caution": "Some of these results are doubtful; see the notes after them.", "values": {"bulk_modulus_in_GPa": 16, "shear_modulus_in_GPa": 9, "Young's_modulus_in_GPa": 23}, "structure": {"cell": {"a": 6.847}, "sites": [["Rb", "4a", 0, 0, 0], ["B", "4b", 0.5, 0.5, 0.5], ["H", "16e", 0.3961, 0.3961, 0.3961]], "relaxed_in": "vdW-DF3-opt2", "starting_structure": "a calculated one from the Materials Project"}, "notes_on_the_results": {"notes": ["Elastic constants in GPa (atoms relaxed under strains of about 1%): C₁₁ = 40.0, C₁₂ = 3.6, C₄₄ = 5.4.", "A polycrystal, by Hill's mean: bulk modulus 15.7 GPa, shear modulus 9.0 GPa, Young's modulus 22.6 GPa, Poisson's ratio 0.26. The crystal is so anisotropic that the mean is only a rough guide, since Reuss's and Voigt's bounds put the shear modulus between 7.5 and 10.5 GPa."]}, "run_times": {"this_calculation": ["The learned potential PET-OMat, finite-difference Hessian to precondition DFT's relaxation, 2 runs (6 atoms): 11 to 13 s each on 4 vCPUs (Intel Xeon).", "VASP, vdW-DF3-opt2 relaxation in a fixed cell for the elastic constants, 2 runs (6 atoms, 6×6×6 k-mesh, 3 steps): 41 s each on 16 vCPUs (AMD EPYC).", "Together these used 23 vCPU-minutes."]}}